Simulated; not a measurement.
{"formula": "Y5Se7", "space_group": "C2/m", "property": "electric field gradients and quadrupole couplings", "method": {"name": "r²SCAN+rVV10", "program": "dft", "known_error": "In our tests on 74 crystals, 83 quadrupole couplings of various elements lay typically 10% from the measured ones, and within 25% four times in five, though small ones can be far off."}, "notes": ["The gradients are for atoms at rest. Vzz is the tensor's principal value of largest size. A site's number counts its element's sites in the structure's order."], "caution": "Some of these results are doubtful; see the notes after them.", "values": {"sites": {"Y1": {"Vzz_1e21_V_per_m2": -3.16, "asymmetry": 0.08}, "Y2": {"Vzz_1e21_V_per_m2": 1.05, "asymmetry": 0.46}, "Y3": {"Vzz_1e21_V_per_m2": 5.09, "asymmetry": 0.8}, "Se1": {"Vzz_1e21_V_per_m2": -2.53, "asymmetry": 0.51, "Vzz_axis": "at 80° to its shortest bond (to Y)"}, "Se2": {"Vzz_1e21_V_per_m2": 4.16, "asymmetry": 0.92, "Vzz_axis": "at 84° to its shortest bond (to Y)"}, "Se3": {"Vzz_1e21_V_per_m2": -5.29, "asymmetry": 0.22, "Vzz_axis": "at 63° to its shortest bond (to Y)"}, "Se4": {"Vzz_1e21_V_per_m2": -2.95, "asymmetry": 0.08, "Vzz_axis": "at 73° to its shortest bond (to Y)"}}}, "structure": {"cell": {"a": 13.308, "b": 3.951, "c": 12.12, "beta": 104.56}, "sites": [["Y", "2a", 0, 0, 0], ["Y", "4i", 0.1129, 0, 0.4221], ["Y", "4i", 0.3001, 0, 0.1875], ["Se", "2d", 0, 0.5, 0.5], ["Se", "4i", 0.0397, 0, 0.7846], ["Se", "4i", 0.2584, 0, 0.6477], ["Se", "4i", 0.3405, 0, 0.9491]], "relaxed_in": "r²SCAN+rVV10", "starting_structure": "a calculated one, made by putting other elements into a structure from the Materials Project or the Crystallography Open Database and relaxing it with the learned potential PET-OMat"}, "ground_state": {"method": "r²SCAN+rVV10", "program": "dft", "energy_above_hull_meV_per_atom": 5, "magnetic_order": "none"}, "notes_on_the_results": {"notes": ["By Löwdin's projections, Se2's p orbital along the axis of Vzz holds 1.57 electrons, and the two across it 1.60 each on average; Se3's p orbital along the axis of Vzz holds 1.63 electrons, and the two across it 1.58 each on average; Se4's p orbital along the axis of Vzz holds 1.61 electrons, and the two across it 1.57 each on average. These counts move charge from anions to cations, so they compare only between sites with like neighbours, and to about 0.03 electron. In our tests an imbalance of under 0.2 electron followed the gradient poorly.", "At Y1, Y2 and Y3, a coarser mesh of k-points may change the gradient by up to a quarter, or by 0.04 × 10²¹ V/m² where it is small.", "Where the asymmetry is near 1, Vzz's sign and axis say little."]}, "run_times": {"this_property": ["r²SCAN+rVV10 single point with electric field gradients, 2 runs (12 atoms): 18 s (320 k-points) and 26 s (640 k-points) on 16 vCPUs (AMD EPYC).", "r²SCAN+rVV10 single point (12 atoms, 320 k-points): 22 s on 16 vCPUs (AMD EPYC).", "Together these used 18 vCPU-minutes."]}}